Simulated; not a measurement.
{"formula": "MnTaVO6", "space_group": "P-31c", "property": "magnetic ordering temperature, exchange couplings and magnons", "method": {"name": "r²SCAN+U (U = 1.7 eV on Mn and 1 eV on V) fit to collinear orders' energies, with a classical Monte Carlo", "program": "The DFT code and UppASD 6.0.2", "known_error": "On oxides and fluorides with a U it was mostly too low, and came within a quarter of the measured ordering temperature for 7 of 9 in our first test but only 1 of 11 in a second, where it gave 0.1 to 2 times the measured one, and it was far too high for a ferromagnetic iodide."}, "notes": ["The couplings are from the energies of collinear orders, with the relaxed crystal held. 11 runs were made, in cells of up to 36 atoms. The k-meshes have 24 to 48 points.", "The magnons are from linear spin-wave theory without anisotropy.", "The Curie–Weiss temperature is much rougher than an ordering temperature, and can have the wrong sign where couplings compete.", "A coupling's neighbours are the number of such pairs that an atom of its first site has, on average.", "With the same couplings, quantum spins S would have mean-field and Curie–Weiss temperatures (S + 1)/S times as large as these classical ones.", "With a U the couplings and magnons may still be too strong. Classical spins order too low, which can hide that in the temperature.", "The values leave out spin–orbit coupling.", "The remaining notes are on the crystal's structure and ground state.", "In our tests on oxides of divalent Mn or Ni, the gap in r²SCAN with a U was mostly too narrow, by up to 1.8 eV.", "r²SCAN+U can choose the wrong magnetic order, or give one to a crystal that really has none."], "caution": "The crystal's structure or ground state is in some doubt; see the notes after the results.", "structure": {"cell": {"a": 5.039, "c": 9.114}, "sites": [["Mn", "2b", 0, 0, 0], ["Ta", "2c", "1/3", "2/3", 0.25], ["V", "2d", "2/3", "1/3", 0.25], ["O", "12i", 0.0147, 0.3644, 0.6356]], "relaxed_in": "r²SCAN+U (U = 1.7 eV on Mn and 1 eV on V)", "starting_structure": "a calculated one from the Alexandria database"}, "values": {"neel_temperature_K": 26, "mean_field_temperature_K": 33, "curie_weiss_temperature_K": 5.7, "model_keeps_the_order": true, "magnon_bandwidth_meV": 4.4, "fastest_magnon_speed_km_per_s": 1.3, "slowest_magnon_speed_km_per_s": 0.98, "mean_spins_with_what_they_induce_μB": {"Mn": 5.0}, "chief_couplings": [{"pair": "Mn–Mn", "distance_Å": 4.56, "neighbours": 2, "spins": "opposed", "J_meV": 1.05}, {"pair": "Mn–Mn", "distance_Å": 5.04, "neighbours": 6, "spins": "parallel", "J_meV": 0.84}, {"pair": "Mn–Mn", "distance_Å": 6.79, "neighbours": 6, "spins": "opposed", "J_meV": -0.94}]}, "ground_state": {"method": "r²SCAN+U", "program": "dft", "energy_above_hull_meV_per_atom": 89, "magnetic_order": "antiferromagnetic"}, "notes_on_the_results": {"notes": ["They are fitted to E = −Σ J e·e over pairs of unit vectors, so a positive J favours parallel spins. There are 4 couplings, out to 9.1 Å, which take in those of longer bonds. Of the couplings, 1 is too small to tell from none, and taken as none. The fit has no separate term for 2 bonds within that reach, the shortest at 6.79 Å, so their couplings are either missing or taken in by others. The fit misses the energies by 0.04 meV per spin, where those energies span 7.1 meV per spin.", "All of one atom's couplings add up to: Mn +8.54 meV. In such a sum each counts as positive where it favours this order. In the model, parallel spins lie 3.5 meV per spin above this order, with the structure held.", "In the model this order is stable against every small turn, so no spiral, canting or other order lies lower.", "The remaining notes are on the crystal's structure and ground state.", "In rougher runs, whose k-points may differ, another magnetic order lies only 1.7 meV per Mn above the one that is given, and has a gap in r²SCAN+U that is about 0.3 eV narrower."]}, "run_times": {"this_property": ["r²SCAN+U single point, 2 runs (18 atoms, 48 k-points, spin-polarised): 11 s each on 4 vCPUs (AMD EPYC).", "r²SCAN+U single point, 9 runs (36 atoms, spin-polarised): from 7 s to 17 s (both of those: 24 k-points) on 16 vCPUs (AMD EPYC), summing to 2.0 min.", "UppASD, classical Heisenberg Monte Carlo temperature scan with the model's ground state and spin waves (2 spins and 14 couplings per cell, supercells of some thousands of spins): 25 s on 16 vCPUs (AMD EPYC).", "Together these used 41 vCPU-minutes."]}}